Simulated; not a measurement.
{"series": "The residual resistivity of amorphous Ir–Ta–N with Ir:Ta about 2:3", "what_changes": "the share of N", "about": "These values are gathered from the members' own records, and the series may have further members that aren't given here. A pair of members is compared in the methods that have both. The methods disagree on it if two put it in opposite orders, each by more than any stated margin, and it's otherwise too close to tell if one is within that margin. Signs are counted likewise. A percentage is null where the mean size is within the margin. Agreement between methods doesn't show that they're right.", "quantities": [{"quantity": "the residual resistivity, in µΩ·cm", "methods_and_checks": ["The Kubo–Greenwood formula on plane-wave DFT in VASP, with our own extrapolation from an added scattering rate η to none, in three glasses of about 140 atoms that a learned potential quenched, with their atoms at rest after relaxations by a learned potential and then PBEsol. The cells' scatter leaves a value unsure by several per cent or more, in all the methods alike, so close members' order is unsure. We haven't tested the size of the glass's cell, or the speed of its quench. This method missed its lab check on glasses. r²SCAN (or PBEsol, for one with moments) was off by a factor of 1.5 on average, where our limit for passing is 1.35, against the measured resistivities of 14 amorphous alloys of transition metals with Si, Al or N. It was too low for 12 of them, and sevenfold too low for the richest in Si. It also put two of Ti with Si in the wrong order, among three pairs that differ only in composition. All were of two elements, only one had N, and none had Cu, Ru, Rh, Ir, B, C, O or two transition metals."], "members": [{"member": "10.0 at.% N", "note": "A relaxation stopped early, with forces of up to 0.09 eV/Å and pressures of up to 0.1 GPa.", "r²SCAN": 193.0, "PBEsol": 179.0, "LDA": 174.0}, {"member": "25.0 at.% N", "r²SCAN": 244.0, "PBEsol": 225.0, "LDA": 221.0}, {"member": "40.0 at.% N", "note": "Above about 300 µΩ·cm, localisation and the functionals' too small gaps matter, so the true value may be far higher. Its elements have begun to part, on the scale of the whole cell, so the value may depend on the cell's size.", "r²SCAN": 418.0, "PBEsol": 377.0, "LDA": 370.0}], "agreement": {"margin": 10.0, "all methods": {"on_each_member's_sign": {"agree": 3, "disagree": 0}, "on_each_pair's_order": {"agree": 3, "disagree": 0}}, "PBEsol against r²SCAN": {"on_each_member's_sign": {"agree": 3, "disagree": 0}, "on_each_pair's_order": {"agree": 3, "disagree": 0}, "mean_difference": -24.7, "mean_absolute_difference_as_percent_of_the_mean_size": 8.7, "mean_absolute_difference_in_changes_between_members_as_percent_of_their_mean_size": 12.0}, "LDA against r²SCAN": {"on_each_member's_sign": {"agree": 3, "disagree": 0}, "on_each_pair's_order": {"agree": 3, "disagree": 0}, "mean_difference": -30.0, "mean_absolute_difference_as_percent_of_the_mean_size": 10.5, "mean_absolute_difference_in_changes_between_members_as_percent_of_their_mean_size": 12.9}}}]}